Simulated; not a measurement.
{"formula": "K2Ca3Si3O10", "space_group": "P-1", "property": "band gap", "method": {"name": "HSE06, without phonons or spin–orbit coupling, but for the values that name the coupling", "program": "dft", "known_error": "In our tests on crystals other than halides to which it gave 4 to 6 eV, HSE06 missed 14 measured band gaps by 0.4 eV on average, nearly always too narrow, and 28 edges of absorption by as much, either way."}, "notes": ["Coordinates of k are in the reciprocal axes of the conventional cell."], "values": {"band_gap_eV": 5.85, "gap_type": "indirect", "valence_top_at": "zone-boundary point k = (0, 0.5, 0.5)", "conduction_bottom_at": "Γ", "least_direct_gap_eV": 6.02, "least_direct_gap_at": "Γ", "band_gap_with_spin_orbit_eV": 5.85}, "structure": {"cell": {"a": 5.665, "b": 7.389, "c": 11.895, "alpha": 85.73, "beta": 80.53, "gamma": 88.41}, "sites": [["K", "2i", 0.1687, 0.4411, 0.3507], ["K", "2i", 0.2788, 0.5401, 0.8749], ["Ca", "2i", 0.1727, 0.9713, 0.3609], ["Ca", "2i", 0.2093, 0.7447, 0.1251], ["Ca", "2i", 0.2695, 0.004, 0.8427], ["Si", "2i", 0.2469, 0.2292, 0.0796], ["Si", "2i", 0.3406, 0.3129, 0.6498], ["Si", "2i", 0.362, 0.7548, 0.59], ["O", "2i", 0.0812, 0.2386, 0.7042], ["O", "2i", 0.1069, 0.2165, 0.9697], ["O", "2i", 0.1199, 0.8316, 0.5499], ["O", "2i", 0.1295, 0.07, 0.1751], ["O", "2i", 0.2124, 0.4333, 0.125], ["O", "2i", 0.3248, 0.5369, 0.6355], ["O", "2i", 0.4198, 0.2454, 0.5208], ["O", "2i", 0.4641, 0.7503, 0.2693], ["O", "2i", 0.4665, 0.8113, 0.9604], ["O", "2i", 0.4646, 0.8536, 0.6863]], "relaxed_in": "r²SCAN", "starting_structure": "a calculated one from the Materials Project"}, "ground_state": {"method": "r²SCAN", "program": "dft", "energy_above_hull_meV_per_atom": 0, "band_gap_eV": 4.83, "magnetic_order": "none"}, "notes_on_the_results": {"notes": ["Spin–orbit coupling doesn't change the gap in r²SCAN on this structure, and so is taken not to change HSE06's."]}, "run_times": {"this_property": ["HSE06 single point with band energies (36 atoms, 12 k-points, bands at 4 k-points): 30 s on 16 vCPUs (AMD EPYC).", "r²SCAN+SOC single point with band energies (36 atoms, 24 k-points, with a search for the band edges over many further k-points): 37 s on 16 vCPUs (AMD EPYC).", "Together these used 18 vCPU-minutes.", "Of these, the runs added for a study of the band edges with spin–orbit coupling (methods run: r²SCAN+SOC) used 9.9 vCPU-minutes.", "A calculation may also rest on runs that weren't added for it."]}}